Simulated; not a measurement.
{"formula": "Sr2UMoO6", "space_group": "P2_1/c", "property": "Bader charges", "method": {"name": "r²SCAN+U (U = 1 eV on uranium and 2.7 eV on Mo), with Bader's analysis of the density", "program": "our DFT code", "known_error": "In our tests on over 100 crystals, our DFT code's and VASP's mean charges of an element differed by 0.01 e in the median, and by about 0.3 e at most, in perchlorates, where our DFT code's match a calculation with all the electrons."}, "notes": ["A Bader charge is not an oxidation state: in a salt it's usually smaller, and in an alloy it also counts how the atoms share the space.", "Our own script averages the atoms' charges, and gives any maximum of the density on a bond between two like atoms of a non-metal or metalloid to those atoms.", "The values leave out spin–orbit coupling.", "The remaining notes are on the crystal's structure and ground state.", "The ground state's moments on uranium are the spins alone, without the orbital moments that spin–orbit coupling brings. The real moments on uranium, and their order, may be quite different, or they may vanish.", "The gap in r²SCAN+U may be too narrow, but a U on Mo or W can also open a gap in a crystal that is really a metal.", "r²SCAN+U can choose the wrong magnetic order, or give one to a crystal that really has none."], "caution": "The crystal's structure or ground state is in some doubt; see the notes after the results.", "structure": {"cell": {"a": 5.855, "b": 5.929, "c": 10.139, "beta": 125.04}, "sites": [["Sr", "4e", 0.2605, 0.039, 0.7512], ["U", "2a", 0, 0, 0], ["Mo", "2d", 0.5, 0, 0.5], ["O", "4e", 0.1665, 0.026, 0.2514], ["O", "4e", 0.257, 0.7093, 0.0464], ["O", "4e", 0.3356, 0.2103, 0.0429]], "relaxed_in": "r²SCAN+U (U = 1 eV on uranium and 2.7 eV on Mo)", "starting_structure": "a calculated one from the Alexandria database"}, "values": {"mean_charges_e": {"Sr": 1.62, "U": 2.73, "Mo": 1.98, "O": -1.33}, "mean_basin_volumes_Å3": {"Sr": 16.6, "U": 15.0, "Mo": 12.4, "O": 13.9}}, "ground_state": {"method": "r²SCAN+U", "program": "our DFT code", "energy_above_hull_meV_per_atom": 0, "magnetic_order": "ferromagnetic"}, "notes_on_the_results": {"notes": ["The remaining notes are on the crystal's structure and ground state.", "The lowest calculated mixture of competing phases rests on the fitted energy of Mo, with which that metal's compounds are usually off by 0.1 eV for each of its atoms, and seldom by over 0.3. Alloys and other metal-rich compounds of Mo are left out in r²SCAN+U, and one of them might lower the mixture."]}, "run_times": {"this_property": ["Our DFT code, r²SCAN+U single point with Bader charges (20 atoms, 160 k-points, spin-polarised): 46 s on 16 vCPUs (AMD EPYC)."]}}